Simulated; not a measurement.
{"film": "amorphous In–Ga–Zn oxide (In:Ga:Zn = 2:1:3)", "defect": "one added H", "method": "Plane-wave PAW DFT in VASP 6.6.1, with the potentials In_d, Ga_d_GW, Zn, O and H, at 450 eV, in a periodic amorphous cell of about 72 metal atoms, made self-consistent at the one k-point (¼, ¼, ¼). Each run begins with a rough one in PBEsol, which in a charged cell gives a BRMIX warning, as it starts from neutral atoms. Every run is a single point at a structure that r²SCAN relaxed in our DFT code, in a cell that a learned potential had quenched. A defect's structure is a minimum from a search about one site. It needn't be the lowest there, nor its charge the stable one. The cell has one defect for about 100 O, and a uniform background cancels any charge. Its O are matched to the perfect film's by the least movement, which also names any vacant site, and a distance from the defect is from the nearest of that site and its H. r²SCAN and LAK are meta-GGAs, and HSE06 is a screened hybrid. A shift is a core electron's binding energy, as XPS sees it, less its element's mean in the perfect cell. An initial-state shift has no hole, and is that of the depth of r²SCAN's 1s level, for the metals too. A shift with the hole comes from the cost in total energy of taking an electron from one atom's O 1s, In 3d, Ga 2p or Zn 2p shell and out of the cell, while the valence electrons relax, without spin, and the atoms and the other core electrons are held. That cost less the 1s level's depth is set against its mean over eight O, or two atoms of that metal, drawn at random from the perfect cell, and the difference is added to the initial-state shift. A defect's cell is aligned with the perfect one on the levels of the half of the atoms that lie furthest from the defect. The atoms described are any hydroxyl's O, the nearest metal to any H on metal and, where electrons are trapped, the nearby metal or pair of metals whose spheres gain most s electrons in r²SCAN. Beside an H, those must also match the metals that hold the electrons in our DFT code. If that leaves no O or no metal, the most changed one is added, which is that within 4 Å whose 1s level the defect moves most, up or down. In, Ga and Zn count as bonded to O within 2.65, 2.35 and 2.5 Å, and to H within 2.45, 2.2 and 2.25, and H to O within 1.3.", "film's_making": "The film is modelled by 7 cubic, periodic and stoichiometric cells of 162 atoms, with no surface and no hydrogen of their own. A learned potential cooled each from a melt, at 10 K/ps from 1,900 to 700 K, at no pressure. 3 more of this film's cells were dropped for beginning to crystallise. r²SCAN relaxed the cells to zero pressure, though a cube keeps a shear stress of about 1 GPa, and aged them: it put a vacancy (neutral, and +2) or a proton at each O, or a hydride beside each metal atom, relaxed, undid that and relaxed again, and kept any form that was over 0.04 eV lower with no O–O or metal–metal bond. A wider search can still find lower ones. A sputtered or ALD film isn't made so, and its structure may differ.", "known_errors": "An initial-state shift can have the wrong sign beside a defect: in our first 450 or so defects, r²SCAN's hole added 0.4 to 1.0 eV at a hydroxyl, and took 0.3 to 1.0 eV from a metal with trapped electrons, 0.2 ± 0.1 from a hydride's metal and 0.1 ± 0.2 from an O beside a vacancy. Beside a charged defect that was alone, with no free carriers, the shifts would be roughly 0.2 eV higher for each positive charge and lower for each negative one, which can be 100% of them, and that isn't added. The few drawn atoms leave the zero of the shifts with a hole unsure by about 0.04 eV, or 8% of a shift of 0.5 eV. In five defects' cells, a cutoff of 600 eV or four k-points moved r²SCAN's shifts by at most 0.01 eV, or 2% of their mean size. Between gases, such shifts were within about 5% of those of PySCF with all electrons, though each metal had only two or three gases. No larger cell was tried, and no second code has repeated a film.", "lab_check": "Against hydroxyls' measured O 1s shifts in eight crystalline hydroxides and oxyhydroxides, r²SCAN's were 14% (0.16 eV) off on average, mostly too small, which passes our bar of 25%. LAK's and HSE06's were 12% off. In amorphous InGaZnO₄, ZnGa₂O₄ and ZnAl₂O₄, seven separations of O 1s from a metal's line, less the same in that metal's own oxide, were 92% (0.23 eV) off in r²SCAN, which misses that bar, though the sources themselves scatter by 0.1 to 0.3 eV. The shifts of metal–metal bonds in GaSe and InSe had the right sign and were 33% too small, but are too few for a test. No shift at a vacancy or a hydride was checked.", "series": "XPS shifts: added H atoms in amorphous In–Ga–Zn oxide (In:Ga:Zn = 2:1:3)", "cell": {"name": "cell 3, site 151", "atoms_with_no_defect": "In24 Ga12 Zn36 O90", "side_Å": 12.69, "film's_density_g/cm³": 6.06}, "charge": "+1", "hydrogen_is": "a hydroxyl", "atoms_within_4_Å_of_the_defect_or_described_below,_by_their_numbers_in_this_cell,_xyz_in_Å": "H 162: 0.00 0.00 0.00; O 115: -0.60 0.01 0.78; O 79: 0.88 -0.13 -1.61; Zn 48: -0.91 2.06 0.65; Ga 31: -1.09 -2.24 0.27; Ga 28: 0.42 0.20 2.52; O 148: 0.70 -2.53 0.26; In 16: 2.29 -1.23 -0.51; O 85: -1.98 -1.43 -1.09; O 151: 2.35 0.14 1.35; O 99: -0.14 2.60 -1.16; In 15: -0.88 -0.65 -2.67; O 86: 0.41 2.06 2.07; Zn 60: 1.40 1.65 -2.17; Zn 43: -3.28 -0.20 -0.45; O 147: 0.65 -1.69 3.00; In 12: 2.47 2.26 1.31; O 72: -2.03 -2.56 1.80; Zn 70: -1.80 2.43 -2.25; O 141: 2.91 2.21 -1.00; O 84: -1.28 0.10 3.58; Ga 25: 1.50 -2.97 1.90; O 107: -3.31 1.35 -1.62", "atoms": [{"line": "O 1s of atom 115", "is": "a hydroxyl's O", "neighbours_(and_how_many_O_each_metal_has)": "Ga at 2.02 Å (6 O), Zn at 2.08 Å (4 O); H at 0.987 Å", "from_the_defect_Å": 0.99, "in_the_perfect_film": "Ga at 1.88 Å (4 O), Ga at 1.90 Å (5 O), Zn at 1.96 Å (4 O)", "moved_from_there_Å": 0.16, "initial-state_shift_in_r²SCAN_eV": 0.63, "of_which_the_change_from_the_perfect_film_eV": 1.2, "shift_with_the_hole_eV": {"r²SCAN": 1.19, "LAK": 1.34, "HSE06": 1.19}}, {"line": "Ga 2p of atom 31", "is": "the most changed metal within 4 Å", "neighbours": "O at 1.81, 1.82, 1.83 and 2.00 Å; nearest metal In at 2.96 Å", "from_the_defect_Å": 2.51, "in_the_perfect_film": "O at 1.83, 1.83, 1.85 and 1.88 Å; nearest metal Zn at 2.94 Å", "moved_from_there_Å": 0.48, "initial-state_shift_in_r²SCAN_eV": -0.16, "of_which_the_change_from_the_perfect_film_eV": 0.35, "shift_with_the_hole_eV": {"r²SCAN": -0.16, "LAK": -0.16, "HSE06": -0.17}}], "other_atoms_within_4_Å": {"columns": "the atom (and its neighbours), its distance from the defect in Å, its initial-state shift in r²SCAN, and the change in that from the perfect film, in eV", "rows": ["O 79 (In2Zn) 1.84 -0.03 0.31", "Zn 48 (4 O) 2.34 0.30 0.29", "Ga 28 (6 O, was 5 O) 2.56 0.07 0.27", "O 148 (InGa2) 2.64 0.02 0.14", "In 16 (6 O) 2.65 0.00 0.15", "O 85 (InGaZn) 2.68 0.00 0.09", "O 151 (In3Ga, was In3) 2.71 0.16 0.20", "O 99 (GaZn3) 2.85 0.70 0.05", "In 15 (5 O) 2.88 0.06 0.09", "O 86 (In2GaZn) 2.95 -0.08 0.16", "Zn 60 (4 O) 3.07 0.17 0.17", "Zn 43 (4 O) 3.32 -0.17 0.00", "O 147 (InGa2Zn) 3.51 0.37 0.07", "In 12 (6 O) 3.60 0.22 0.08", "O 72 (In2Ga) 3.73 -0.02 0.13", "Zn 70 (4 O) 3.77 0.13 0.02", "O 141 (In3Zn) 3.79 0.11 0.07", "O 84 (InGaZn2) 3.80 -0.05 0.07", "Ga 25 (4 O) 3.83 0.22 0.06", "O 107 (InZn3) 3.92 -0.24 0.01"]}, "initial-state_shifts_in_r²SCAN_of_the_cell's_89_O_other_than_a_hydroxyl's": {"mean_change_from_the_perfect_film_of_the_11_within_4_Å_eV": 0.12, "greatest_eV": {"here": 0.7, "at_the_same_sites_in_the_perfect_film": 0.71}, "number_over_+0.8_eV": {"here": 0, "at_the_same_sites_in_the_perfect_film": 0}}, "rough_addition_to_the_shifts_beside_the_defect_if_it_were_alone,_with_no_background_or_free_carriers,_as_a_point_charge_in_the_film's_calculated_static_permittivity_eV": 0.18, "mean_seconds_for_one_hole_on_16_vCPUs,_with_the_last_two_starting_from_r²SCAN's_orbitals": {"the start in PBEsol": 194, "r²SCAN": 332, "LAK": 382, "HSE06": 2184}, "run_times": ["r²SCAN ground state, with core levels and field gradients, in VASP, 2 runs (162 to 163 atoms): 609 to 637 s each on 16 vCPUs (Intel Xeon).", "single points with a core hole in r²SCAN, then LAK, then HSE06, in VASP, 2 runs (163 atoms): 2,622 to 3,561 s each on 16 vCPUs (Intel Xeon).", "LAK ground state, with core levels and field gradients, in VASP (163 atoms): 643 s on 16 vCPUs (Intel Xeon).", "HSE06 ground state, with core levels and field gradients, in VASP (163 atoms): 2,704 s on 16 vCPUs (AMD EPYC)."]}